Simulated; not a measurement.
{"formula": "W3B2", "space_group": "Immm", "property": "electric field gradients and quadrupole couplings", "method": {"name": "r²SCAN", "program": "dft", "known_error": "In our tests on 74 crystals, 83 quadrupole couplings of various elements lay typically 10% from the measured ones, and within 25% four times in five, though small ones can be far off."}, "notes": ["The gradients are for atoms at rest. Vzz is the tensor's principal value of largest size. A coupling is the size of eQVzz/h, for the isotope's tabulated quadrupole moment Q (Stone, IAEA, INDC(NDS)-0833, 2021). A site's number counts its element's sites in the structure's order.", "Spin–orbit coupling is left out, which can move the gradients at and beside W. In our tests it moved some heavy elements' by next to nothing, and Bi's in Bi₂Se₃ by over half.", "We haven't compared a gradient at W1 and W2 with measurement, so the known error doesn't cover it."], "caution": "Some of these results are doubtful; see the notes after them.", "structure": {"cell": {"a": 3.122, "b": 4.92, "c": 7.585}, "sites": [["W", "2a", 0, 0, 0], ["W", "4j", 0.5, 0, 0.3009], ["B", "4h", 0, 0.1766, 0.5]], "relaxed_in": "r²SCAN", "starting_structure": "a calculated one from the Alexandria database"}, "values": {"sites": {"W1": {"Vzz_1e21_V_per_m2": 9.97, "asymmetry": 0.91}, "W2": {"Vzz_1e21_V_per_m2": -6.84, "asymmetry": 0.17}, "B": {"Vzz_1e21_V_per_m2": 0.51, "asymmetry": 0.25, "Vzz_axis": "along c", "isotope": "11B", "quadrupole_coupling_size_MHz": 0.496, "highest_NQR_line_MHz": 0.251}}}, "ground_state": {"method": "r²SCAN", "program": "dft", "energy_above_hull_meV_per_atom": 110, "magnetic_order": "none"}, "notes_on_the_results": {"notes": ["By Löwdin's projections, B's p orbital along the axis of Vzz holds 0.92 electrons, and the two across it 0.91 each on average. These counts move charge from anions to cations, so they compare only between sites with like neighbours, and to about 0.03 electron. In our tests an imbalance of under 0.2 electron followed the gradient poorly.", "At W1 and W2, a coarser mesh of k-points may change the gradient by up to a quarter, or by 0.04 × 10²¹ V/m² where it is small.", "Where the asymmetry is near 1, Vzz's sign and axis say little.", "The remaining notes are on the crystal's structure and ground state.", "Another structure of this formula, one built by analogy with a form of Mo₃B₂, in space group P4/mbm, lies 76 meV per atom below the crystal."]}, "run_times": {"this_property": ["r²SCAN single point with electric field gradients (5 atoms, 6,912 k-points): 8 s on 16 vCPUs (AMD EPYC).", "r²SCAN single point with electric field gradients (5 atoms, 3,200 k-points): 17 s on 4 vCPUs (AMD EPYC).", "r²SCAN single point (5 atoms, 1,536 k-points): 11 s on 4 vCPUs (AMD EPYC).", "Together these used 4.0 vCPU-minutes."]}}